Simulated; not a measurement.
{"formula": "Pb4Zr3TiO12", "space_group": "Cm", "property": "effective masses", "method": {"name": "r²SCAN without spin–orbit coupling or phonons, as the bare bands' conductivity masses, averaged over each edge's carriers at 300 K", "program": "The DFT code and BoltzTraP2 26.3.1", "known_error": "Without spin–orbit coupling, masses in compounds of Tl, Pb, Bi, Po or At can be far off, and in our tests on two lead chalcogenides were about four times the measured ones or more."}, "notes": ["A carrier's mass is the harmonic mean over directions.", "The distance to the next band is the least at one k-point, among the states within 0.1 eV of the edge.", "Spin–orbit coupling on its heavy atoms can change the masses markedly.", "The calculated cell is nearly 4 copies of a smaller one. That folds the bands, so the next band can be the same one, brought from another wavevector.", "The remaining notes are on the crystal's structure and ground state.", "In a wide-gap oxide of Ti, V, Nb, Ta, Mo or W, the gap in r²SCAN is typically 0 to 15% below the measured edge of absorption, by our tests.", "With spin–orbit coupling a gap in r²SCAN is usually too narrow, so it needn't be nearer the real one than the gap without."], "values": {"electron_mass_mₑ": 0.96, "electron_masses_by_direction_mₑ": {"at 22° from [101]": 0.87, "along b": 0.92, "at 29° from [10−1]": 1.1}, "electron_density_of_states_mass_mₑ": 0.88, "effective_density_of_conduction_states_at_300_K_per_cm3": 2.1e+19, "distance_to_the_next_conduction_band_eV": 0.06, "hole_mass_mₑ": 0.92, "hole_masses_by_direction_mₑ": {"along b": 0.68, "at 3° from the normal to the bc plane": 0.84, "at 3° from c": 1.6}, "hole_density_of_states_mass_mₑ": 1.5, "effective_density_of_valence_states_at_300_K_per_cm3": 4.7e+19, "distance_to_the_next_valence_band_eV": 0.0}, "structure": {"cell": {"a": 11.717, "b": 11.62, "c": 4.187, "beta": 91.04}, "sites": [["Pb", "2a", 0, 0, 0], ["Pb", "2a", 0.4882, 0, 0.0007], ["Pb", "4b", 0.2388, 0.2431, 0.9941], ["Zr", "2a", 0.7169, 0, 0.5518], ["Zr", "4b", 0.4684, 0.2524, 0.5506], ["Ti", "2a", 0.2217, 0, 0.5313], ["O", "2a", 0.2031, 0, 0.1003], ["O", "2a", 0.697, 0, 0.0725], ["O", "4b", 0.0772, 0.3811, 0.5991], ["O", "4b", 0.085, 0.1171, 0.6028], ["O", "4b", 0.324, 0.1224, 0.5955], ["O", "4b", 0.3277, 0.3656, 0.5997], ["O", "4b", 0.4475, 0.2468, 0.0699]], "relaxed_in": "r²SCAN", "starting_structure": "a calculated one from the Open Quantum Materials Database"}, "ground_state": {"method": "r²SCAN", "program": "dft", "energy_above_hull_meV_per_atom": 34, "magnetic_order": "none"}, "run_times": {"this_property": ["r²SCAN single point with band energies, 6 runs (20 atoms, 40 k-points): from 17 s (bands at 55 k-points) to 40 s (bands at 320 k-points) on 16 vCPUs (AMD EPYC), summing to 3.0 min.", "BoltzTraP2, band interpolation and Boltzmann transport (20 atoms, 8 bands, 741 irreducible k-points): 24 s on 4 vCPUs (AMD EPYC).", "Together these used 50 vCPU-minutes."]}}